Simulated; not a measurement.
{"material": "amorphous SiO₂/largely crystalline HfO₂ with an oxide layer of 75% Ho and 25% Ce", "family": "dipole layers between amorphous silica and largely crystalline hafnia", "design": {"dopant": "Ho", "codopant": "Ce", "share": 25}, "added_cations_1e14_per_cm2": {"Ce": 1.81, "Ho": 5.44}, "method": "Learned potentials made this structure. NEP89 quenched the two films, and PET-MAD relaxed them, and then, with every mass set to 25 u, melted the middle of the stack at 5000 K, held it at 3200 K for 4.5 ps, cooled it to 1400 K in 9 ps and then to 100 K, and relaxed it. r²SCAN in our DFT code at 500 eV (PAW, Γ point, dipole correction) then relaxed it for up to 12 steps, towards 0.12 eV/Å. Atoms tagged 0 stayed where the potentials put them, and those tagged 2 moved as one body. The undoped stacks' and crystalline oxides' values were calculated beforehand in our DFT code, with the same PAW files. A threshold shift is the vacuum step of a blank, which is the same stack with a layer of HfO₂, less this stack's. The learned potential is poor for open 4f shells, so it melted Y in place of Ho, and only the DFT relaxation tells the two apart. There Ho is trivalent, with its 4f electrons held in the core, so their levels are left out of the gap.", "check_against_measurements": "This method missed its check: for six elements, differences between mean shifts were 0.32 V off, where 0.25 was allowed and predicting no change gives 0.44. That supports a large change's direction, and not its size. The other quantities are unchecked. No measured shift was compared for Ce. No measured shift was compared for Ho.", "limits": "There is no silicon channel, gate metal or fixed charge, and the layer was put at the interface by hand. The potentials have no explicit long-range electrostatics. PET-MAD's energies favour large dipoles more than r²SCAN's do, so it probably exaggerates differences between layers. The slab's free faces can set its gap. The melt's height is fixed by an assumed volume for each oxide, which the added thickness mostly repeats.", "note": "This is one small glass. Its step scatters from glass to glass by 0.6 to 1.2 V, depending on the layer, so only the mean of many is a prediction. A state's shares are as our DFT code divides it among the atoms, and another division would give other shares.", "caution": "Some of these results are doubtful; see the notes after them.", "zero_of_the_shifts": "The blank only adds HfO₂ to HfO₂, which should shift nothing, yet its vacuum step lies 0.26 ± 0.05 V from that of the stack with no layer, for an unknown cause. So the zero of these shifts is unsure by about that much, and those from the blank were mostly more negative than the measured ones.", "threshold_shift_of_all_cells_V": {"mean": -0.411, "standard_error": 0.067, "cells": 126, "mean_from_the_stack_with_no_layer": -0.133}, "r2SCAN": {"vacuum_step_hafnia_less_silica_eV": -1.54, "slab_gap_eV": 1.493, "highest_filled_state_shares": {"O": 0.95, "Si": 0.0, "Hf": 0.04, "Ho": 0.0, "Ce": 0.0}, "lowest_empty_state_shares": {"O": 0.04, "Si": 0.0, "Hf": 0.0, "Ho": 0.0, "Ce": 0.96}, "threshold_shift_V": 0.542, "largest_force_left_eV_per_angstrom": 0.074, "dopants": {"Ce": {"effective_coordination_number": 6.1, "oxygen_bond_angstrom": 2.303, "share_of_its_oxygens_on_Si": 0.25, "share_of_its_oxygens_on_Hf": 0.67}, "Ho": {"effective_coordination_number": 5.17, "oxygen_bond_angstrom": 2.229, "share_of_its_oxygens_on_Si": 0.4, "share_of_its_oxygens_on_Hf": 0.52}}, "Si_O_Si_bridges": 45, "oxygens_on_one_Si": 7, "O_O_bonds": 0}, "structure_from_the_learned_potentials": {"cell_angstrom": [10.5, 10.5, 30.0], "elements": "O O Si Si Si Si O Si O O O Si O O O O O O O O Si Si Si Si O O O O O O O Si O O O O O O Si O Si O O O Si Si Si Si O O Si Si Si O O O Si O O O O O O Si Si Si O O O O O O Hf O O O Hf O Hf O O Hf Hf O Hf O O O O Hf O Hf Hf O O O O O O O O O O O O O O O O Hf O O Hf Hf O Hf O O O O Hf Hf Hf O Hf Hf Hf Hf O O O O O O Hf O O O O Hf Hf O O Hf O O O O O Ho Ho O Ho Ce O Ho O Ho Ce O O O O O Ho", "tags": "010000111110011101010010010000100010011011011011111011111011000100110000112111222221222122211122112221212111111212222112121212211211222112112121111111111111111111111", "positions_angstrom": [[1.488, 1.186, 7.262], [3.807, 1.394, 10.402], [5.208, 3.607, 6.606], [2.001, 6.512, 8.827], [0.108, 1.765, 7.956], [2.524, 10.424, 7.036], [0.059, 3.816, 11.458], [8.062, 1.004, 12.38], [3.637, 3.629, 11.944], [3.677, 1.305, 13.101], [7.109, 2.377, 12.463], [10.142, 4.735, 8.256], [2.964, 9.984, 8.555], [9.723, 9.054, 10.756], [4.795, 9.436, 10.344], [5.848, 9.07, 12.835], [0.076, 7.246, 5.462], [9.082, 7.966, 13.215], [6.92, 10.474, 6.474], [4.108, 10.125, 14.938], [5.449, 0.636, 6.808], [6.545, 5.991, 6.748], [4.246, 5.22, 11.808], [3.738, 6.014, 6.471], [5.057, 3.62, 8.222], [6.582, 3.813, 10.301], [7.717, 6.801, 5.992], [5.443, 2.107, 6.129], [2.614, 6.814, 5.638], [1.752, 9.341, 6.104], [2.197, 7.176, 10.276], [5.653, 4.68, 9.286], [9.348, 0.839, 7.447], [1.266, 7.563, 7.831], [7.449, 7.947, 10.875], [9.539, 5.99, 7.436], [3.376, 6.123, 8.056], [2.314, 10.04, 17.217], [9.468, 4.905, 11.021], [9.103, 8.836, 6.577], [3.067, 0.797, 14.518], [0.138, 1.807, 9.583], [10.342, 3.314, 7.476], [9.579, 1.507, 12.064], [6.846, 3.844, 11.884], [9.23, 7.217, 6.392], [3.222, 2.096, 11.757], [4.799, 8.588, 11.723], [4.443, 5.203, 10.192], [9.104, 4.531, 9.494], [0.202, 2.215, 11.163], [4.172, 0.146, 9.434], [2.342, 7.387, 11.884], [8.168, 4.841, 12.05], [9.959, 6.414, 11.139], [0.947, 7.921, 12.523], [9.953, 7.873, 11.846], [7.96, 9.428, 8.672], [1.637, 1.823, 11.719], [7.633, 0.145, 11.062], [6.523, 4.466, 6.18], [3.907, 4.44, 6.043], [3.986, 0.092, 6.289], [8.118, 9.273, 10.296], [1.427, 7.761, 6.214], [8.323, 10.082, 7.245], [5.718, 4.792, 12.643], [3.261, 8.659, 12.265], [5.176, 6.732, 6.281], [1.083, 5.178, 8.867], [6.45, 5.825, 8.398], [5.37, 0.556, 8.428], [7.549, 1.693, 20.353], [0.548, 5.595, 19.021], [7.534, 4.254, 22.715], [5.636, 9.355, 16.95], [0.526, 6.498, 17.11], [2.14, 5.057, 17.029], [7.534, 8.035, 24.094], [0.539, 6.789, 22.513], [4.034, 4.26, 22.725], [5.785, 5.371, 22.998], [4.032, 8.038, 24.1], [9.3, 8.149, 20.39], [5.784, 0.127, 23.007], [0.534, 4.259, 22.724], [9.284, 1.489, 24.487], [2.31, 2.885, 20.524], [2.283, 1.494, 24.494], [4.034, 2.79, 24.118], [5.784, 1.491, 24.485], [0.528, 7.037, 20.459], [5.824, 4.391, 19.051], [0.767, 8.072, 18.566], [2.284, 9.186, 24.531], [2.284, 3.939, 24.538], [0.621, 0.374, 18.907], [2.259, 0.389, 20.896], [9.28, 3.935, 24.536], [0.537, 9.513, 22.715], [4.027, 1.541, 22.531], [0.54, 3.02, 18.596], [2.283, 6.744, 24.478], [1.516, 0.246, 14.639], [7.533, 1.537, 22.529], [5.706, 2.902, 20.46], [9.272, 0.438, 20.811], [2.264, 5.614, 20.865], [5.791, 4.868, 16.982], [2.328, 9.624, 19.247], [7.527, 5.639, 18.927], [4.022, 6.789, 22.514], [7.529, 7.034, 20.4], [0.536, 8.036, 24.099], [5.786, 9.182, 24.526], [2.284, 0.132, 23.012], [7.534, 9.509, 22.708], [5.769, 8.162, 20.474], [7.442, 8.145, 18.535], [4.032, 9.514, 22.715], [4.059, 1.743, 20.418], [0.534, 2.79, 24.119], [9.244, 4.317, 19.074], [9.285, 6.739, 24.466], [0.481, 1.755, 20.414], [9.284, 5.37, 22.998], [2.284, 5.376, 23.003], [4.029, 7.006, 20.402], [9.917, 10.483, 16.482], [5.787, 3.936, 24.537], [4.061, 0.315, 19.036], [9.326, 2.93, 20.589], [5.782, 6.742, 24.465], [0.536, 1.541, 22.532], [7.534, 2.788, 24.115], [2.265, 8.151, 20.689], [9.261, 5.62, 20.822], [9.283, 9.18, 24.524], [5.822, 5.635, 20.833], [2.286, 4.387, 19.156], [9.286, 0.126, 23.008], [9.453, 7.826, 16.511], [7.532, 6.783, 22.511], [5.761, 9.581, 18.951], [9.415, 5.229, 17.07], [3.875, 8.273, 18.683], [6.733, 7.49, 14.976], [5.059, 6.96, 11.729], [1.516, 7.652, 15.709], [7.517, 6.536, 16.804], [3.571, 8.598, 16.429], [7.573, 3.13, 18.792], [7.019, 7.034, 12.801], [10.481, 9.082, 14.918], [5.832, 0.402, 20.864], [3.899, 3.953, 16.396], [7.439, 0.311, 18.813], [6.344, 9.689, 14.831], [9.254, 9.503, 18.53], [7.989, 0.265, 13.805], [3.922, 3.14, 18.417], [3.012, 2.077, 15.583], [2.91, 5.966, 12.476], [4.025, 5.563, 19.023], [1.133, 1.281, 16.87]]}, "structure_after_r2SCAN": {"cell_angstrom": [10.5, 10.5, 30.0], "elements": "O O Si Si Si Si O Si O O O Si O O O O O O O O Si Si Si Si O O O O O O O Si O O O O O O Si O Si O O O Si Si Si Si O O Si Si Si O O O Si O O O O O O Si Si Si O O O O O O Hf O O O Hf O Hf O O Hf Hf O Hf O O O O Hf O Hf Hf O O O O O O O O O O O O O O O O Hf O O Hf Hf O Hf O O O O Hf Hf Hf O Hf Hf Hf Hf O O O O O O Hf O O O O Hf Hf O O Hf O O O O O Ho Ho O Ho Ce O Ho O Ho Ce O O O O O Ho", "tags": "010000111110011101010010010000100010011011011011111011111011000100110000112111222221222122211122112221212111111212222112121212211211222112112121111111111111111111111", "positions_angstrom": [[1.488, 1.186, 7.262], [3.815, 1.436, 10.338], [5.208, 3.607, 6.606], [2.001, 6.512, 8.827], [0.108, 1.765, 7.956], [2.524, 10.424, 7.036], [0.082, 3.788, 11.454], [8.105, 0.986, 12.35], [3.666, 3.62, 11.976], [3.793, 1.227, 12.982], [7.153, 2.359, 12.422], [10.142, 4.735, 8.256], [2.964, 9.984, 8.555], [9.787, 9.049, 10.701], [4.787, 9.437, 10.344], [5.932, 8.984, 12.75], [0.076, 7.246, 5.462], [9.098, 7.945, 13.14], [6.92, 10.474, 6.474], [4.235, 10.019, 14.788], [5.449, 0.636, 6.808], [6.545, 5.991, 6.748], [4.267, 5.21, 11.794], [3.738, 6.014, 6.471], [5.057, 3.62, 8.222], [6.596, 3.816, 10.286], [7.717, 6.801, 5.992], [5.443, 2.107, 6.129], [2.614, 6.814, 5.638], [1.752, 9.341, 6.104], [2.22, 7.181, 10.269], [5.653, 4.68, 9.286], [9.348, 0.839, 7.447], [1.266, 7.563, 7.831], [7.556, 7.896, 10.828], [9.539, 5.99, 7.436], [3.376, 6.123, 8.056], [2.409, 9.888, 16.964], [9.498, 4.876, 11.004], [9.103, 8.836, 6.577], [3.193, 0.69, 14.386], [0.159, 1.792, 9.581], [10.342, 3.314, 7.476], [9.631, 1.462, 12.05], [6.876, 3.826, 11.86], [9.23, 7.217, 6.392], [3.264, 2.093, 11.719], [4.818, 8.551, 11.689], [4.417, 5.156, 10.178], [9.103, 4.51, 9.489], [0.243, 2.191, 11.154], [4.172, 0.146, 9.434], [2.366, 7.367, 11.872], [8.199, 4.819, 12.034], [10.012, 6.378, 11.102], [0.958, 7.9, 12.485], [9.966, 7.847, 11.772], [7.96, 9.428, 8.672], [1.678, 1.824, 11.728], [7.672, 0.114, 11.045], [6.523, 4.466, 6.18], [3.907, 4.44, 6.043], [3.986, 0.092, 6.289], [8.173, 9.256, 10.271], [1.427, 7.761, 6.214], [8.323, 10.082, 7.245], [5.754, 4.779, 12.62], [3.298, 8.621, 12.276], [5.176, 6.732, 6.281], [1.083, 5.178, 8.867], [6.45, 5.825, 8.398], [5.37, 0.556, 8.428], [7.684, 1.563, 20.08], [0.687, 5.444, 18.757], [7.673, 4.126, 22.439], [5.734, 9.219, 16.751], [0.678, 6.347, 16.857], [2.296, 4.934, 16.783], [7.674, 7.906, 23.818], [0.678, 6.66, 22.236], [4.173, 4.131, 22.448], [5.924, 5.242, 22.722], [4.172, 7.909, 23.823], [9.442, 8.01, 20.128], [5.924, -0.002, 22.73], [0.673, 4.13, 22.448], [9.423, 1.36, 24.21], [2.443, 2.756, 20.272], [2.422, 1.365, 24.218], [4.173, 2.661, 23.842], [5.924, 1.362, 24.208], [0.672, 6.895, 20.192], [5.971, 4.257, 18.803], [0.907, 7.927, 18.31], [2.424, 9.058, 24.254], [2.423, 3.81, 24.261], [0.758, 0.23, 18.659], [2.401, 0.262, 20.623], [9.42, 3.806, 24.26], [0.676, 9.384, 22.438], [4.166, 1.412, 22.255], [0.698, 2.866, 18.312], [2.422, 6.615, 24.201], [1.634, 0.157, 14.465], [7.672, 1.408, 22.253], [5.852, 2.768, 20.204], [9.407, 0.295, 20.524], [2.398, 5.484, 20.59], [5.932, 4.745, 16.744], [2.459, 9.482, 18.993], [7.67, 5.497, 18.668], [4.161, 6.66, 22.237], [7.664, 6.899, 20.135], [0.675, 7.908, 23.823], [5.925, 9.054, 24.25], [2.423, 0.004, 22.736], [7.673, 9.38, 22.432], [5.899, 8.025, 20.217], [7.584, 8.008, 18.278], [4.172, 9.385, 22.438], [4.196, 1.616, 20.139], [0.673, 2.661, 23.842], [9.379, 4.184, 18.812], [9.424, 6.61, 24.19], [0.628, 1.619, 20.148], [9.423, 5.241, 22.722], [2.423, 5.248, 22.727], [4.16, 6.868, 20.132], [10.015, 10.37, 16.289], [5.926, 3.807, 24.26], [4.187, 0.172, 18.769], [9.477, 2.798, 20.313], [5.922, 6.613, 24.188], [0.675, 1.412, 22.255], [7.673, 2.659, 23.838], [2.397, 8.019, 20.444], [9.401, 5.486, 20.547], [9.422, 9.051, 24.248], [5.962, 5.506, 20.559], [2.419, 4.245, 18.906], [9.425, -0.002, 22.731], [9.603, 7.703, 16.276], [7.672, 6.654, 22.234], [5.896, 9.453, 18.72], [9.542, 5.122, 16.818], [3.989, 8.121, 18.423], [6.829, 7.397, 14.835], [5.077, 6.921, 11.665], [1.664, 7.522, 15.473], [7.664, 6.407, 16.588], [3.693, 8.466, 16.212], [7.717, 2.991, 18.525], [7.058, 6.959, 12.705], [10.614, 8.959, 14.757], [5.969, 0.274, 20.583], [4.044, 3.819, 16.208], [7.579, 0.177, 18.549], [6.457, 9.581, 14.714], [9.394, 9.372, 18.313], [8.025, 0.26, 13.772], [4.073, 2.992, 18.192], [3.132, 1.943, 15.47], [2.931, 5.953, 12.47], [4.161, 5.413, 18.764], [1.24, 1.153, 16.654]]}, "notes_on_the_results": {"known_limit": "Where our DFT code holds a lanthanide's 4f shell in the core, it uses pslibrary's PAW files with an added f projector. That projector was set by agreement with VASP, so a repeat in VASP isn't wholly independent. "}, "run_times": ["melt and quench of 2 cells with the learned potential PET-MAD, 64 runs (165 atoms): 2,097 to 5,542 s each on 4 vCPUs (AMD EPYC, Intel Xeon).", "r²SCAN relaxation in our DFT code, 128 runs (165 atoms): 341 to 6,477 s each on 16 vCPUs (AMD EPYC, Intel Xeon).", "HSE06 single point in our DFT code, 4 runs (165 atoms): 601 to 777 s each on 16 vCPUs (AMD EPYC)."]}